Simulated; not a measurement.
{"formula": "Hf3Cu4Ge2", "space_group": "P-62m", "property": "vacancy", "of": {"defect": "Ge vacancy", "ends_as": "Cu on Ge's site, 4.2 Å from a vacancy of Cu", "charge": 0}, "method": {"name": "r²SCAN supercell, relaxed in a fixed cell", "program": "dft", "known_error": "In 25 pure metals the vacancy's energy was 0.3 eV from the measured one on average and up to 1.1 eV off; no alloy or metallic compound was checked, and of magnetic compounds only two oxides, whose O vacancies were 0.3 and 0.9 eV too high."}, "notes": ["It is in a supercell of 54 atoms that repeats every 10.2 Å.", "In the compound the chemical potential of Ge is at most its element's, and wherever it is lower, the vacancy costs less by as much.", "The values leave out spin–orbit coupling."], "values": {"formation_energy_with_its_atom_put_in_its_element_eV": 2.55, "the_same_with_no_atom_moved_eV": 3.45, "element_as": "Ge (space group Fd-3m)", "change_of_net_moment_muB": 0.0}, "structure": {"cell": {"a": 6.338, "c": 3.981}, "sites": [["Hf", "3f", 0.4102, 0, 0], ["Cu", "1a", 0, 0, 0], ["Cu", "3g", 0.7607, 0, 0.5], ["Ge", "2d", "1/3", "2/3", 0.5]], "relaxed_in": "r²SCAN", "starting_structure": "a calculated one from the Materials Project"}, "ground_state": {"method": "r²SCAN", "program": "dft", "energy_above_hull_meV_per_atom": 0, "magnetic_order": "none"}, "notes_on_the_results": {"notes": ["Relaxing moves the nearest atoms: 3 Cu by 0.02 Å outwards on average; 6 Hf by 0.05 Å inwards on average. One Cu atom moves into the empty site and leaves its own, so the defect is an antisite, 4.2 Å from a vacancy of Cu. The distances that shorten by 0.4 Å or more, to under 3.6 Å, are 1 Cu–Hf from 3.74 to 2.70 Å, 2 Cu–Hf from 5.49 to 2.71 Å, 1 Cu–Hf from 6.80 to 2.71 Å, 1 Cu–Hf from 4.76 to 2.71 Å, 1 Cu–Cu from 5.22 to 2.48 Å and 1 Cu–Cu from 6.07 to 2.49 Å.", "A learned potential (PET-OMat) gave DFT its first guess, and found no other low minimum by pushing the atoms around this vacancy. The potential also relaxed nearby atoms of other elements into the empty site. Only its lowest result was a further starting structure for DFT, with one Cu moved in from 4.2 Å away, though the nearest Cu lies at 2.5 Å. That led to the lowest form. A form with the site still empty could persist behind a barrier, which wasn't calculated. Such a search can miss a still lower form. Also relaxed: the same site from its first guess, 0.81 eV higher (its largest move is Hf's 0.06 Å)."]}, "run_times": {"this_property": ["The learned potential PET-OMat, relaxations of a supercell with a vacancy (53 atoms, 1 defect position): 35 s on 16 vCPUs (AMD EPYC).", "r²SCAN relaxation in a fixed cell (53 atoms, 3×3×3 k-mesh, 4 steps): 59 s on 16 vCPUs (AMD EPYC).", "r²SCAN single point, 4 runs (53 atoms): from 35 s (3×3×3 k-mesh) to 3.7 min (243 k-points) on 16 vCPUs (AMD EPYC), summing to 7.8 min.", "r²SCAN single point, 2 runs (9 atoms): 20 s (162 k-points) and 56 s (1,458 k-points) on 4 vCPUs (AMD EPYC).", "r²SCAN relaxation in a fixed cell, 2 runs (3×3×3 k-mesh, 4 steps): 4.5 min (54 atoms) and 6.6 min (53 atoms) on 16 vCPUs (Intel Xeon).", "r²SCAN single point, 3 runs (53 atoms): from 4.0 min (3×3×3 k-mesh, spin-polarised) to 23 min (243 k-points) on 16 vCPUs (Intel Xeon), summing to 33 min.", "Together these used 14 vCPU-hours.", "Its runs, timed or not, include those on the perfect crystal, but not any shared ones behind its element's energy.", "Besides those, the learned potential PET-OMat, relaxations with an atom of another element moved into the empty site: 8 min on 16 vCPUs (AMD EPYC), for 64 vacancies at once."]}}